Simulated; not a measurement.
{"formula": "WMoNiRu", "space_group": "Pmmm", "property": "relaxed structure and formation energy", "method": {"name": "r²SCAN", "program": "dft", "known_error": "On alloys and other crystals with few anions or none in our tests, it missed measured formation enthalpies by 0.05 eV per atom and volumes by 1.5% on average. Its competing phases and elements may have used any of our builds. Put on one zero, their energies agreed within 0.13 meV per atom in nine of ten, but about one magnetic run in fifty ended in another state."}, "notes": ["A learned potential took the relaxation's first steps, and DFT finished it. No distortion of lower symmetry was looked for, except any that an order of spins or orbitals brings, so the crystal may be unstable against one.", "The values with spin–orbit coupling rest on a further run, with no atom moved. All the others leave it out.", "The hull is built from a list of measured and predicted phases of these elements, in the same method. Most of those were relaxed by a learned potential and then loosely by DFT, which in a few left the potential's cell as it was.", "In our tests the cohesive energies of 22 transition metals missed by 0.4 eV per atom on average, and a compound carries its elements' errors in proportion.", "The states at the Fermi level are averaged over about 0.1 eV.", "Our list of phases has no other structure of this formula, so none was compared."], "values": {"formation_energy_eV_per_atom": 0.014, "energy_above_hull_meV_per_atom": 56, "cohesive_energy_eV_per_atom": 6.12, "band_gap_eV": 0.0, "states_at_fermi_level_per_eV_per_atom": 0.61, "unenhanced_sommerfeld_coefficient_mJ_per_K2_per_mol_of_atoms": 1.45, "density_g_per_cm3": 13.23, "volume_Å3_per_atom": 13.8, "magnetic_order": "none", "formation_energy_with_spin_orbit_eV_per_atom": 0.021, "band_gap_with_spin_orbit_eV": 0.0, "states_at_fermi_level_with_spin_orbit_per_eV_per_atom": 0.62, "dimensions_of_bonding": 3, "is_polar": false, "nearest_neighbours_Å": {"Ni–Ru": 2.69, "W–Mo": 2.69}, "neighbours": {"W": "4 Mo at 2.69 Å, 4 Ru at 2.69 Å and 4 Ni at 2.69 Å [cuboctahedron]", "Mo": "4 W at 2.69 Å, 4 Ni at 2.69 Å and 4 Ru at 2.69 Å [cuboctahedron]", "Ni": "4 Ru at 2.69 Å, 4 Mo at 2.69 Å and 4 W at 2.69 Å [cuboctahedron]", "Ru": "4 Ni at 2.69 Å, 4 W at 2.69 Å and 4 Mo at 2.69 Å [cuboctahedron]"}, "shortest_distances_of_other_pairs_Å": {"W–W": 3.8, "Mo–Mo": 3.8, "Ni–Ni": 3.8, "Ru–Ru": 3.8}, "lowest_mixture_of_other_formulas": [{"formula": "MoRu3", "space_group": "P6_3/mmc", "share_of_atoms": 0.333, "formation_energy_eV_per_atom": -0.05, "structure_is_from": "the Materials Project"}, {"formula": "WMo", "space_group": "Pm-3m", "share_of_atoms": 0.333, "formation_energy_eV_per_atom": -0.008, "structure_is_from": "OQMD"}, {"formula": "WNi3", "space_group": "Pmmn", "share_of_atoms": 0.333, "formation_energy_eV_per_atom": -0.068, "structure_is_by_analogy": true}], "energy_above_that_mixture_meV_per_atom": 56}, "structure": {"cell": {"a": 3.801, "b": 3.802, "c": 3.818}, "sites": [["W", "1a", 0, 0, 0], ["Mo", "1f", 0.5, 0.5, 0], ["Ni", "1g", 0, 0.5, 0.5], ["Ru", "1d", 0.5, 0, 0.5]], "relaxed_in": "r²SCAN", "before_relaxation": {"source": "a calculated one from the Alexandria database", "space_group": "Pmmm", "cell": {"a": 3.833, "b": 3.841, "c": 3.851}, "sites": [["W", "1a", 0, 0, 0], ["Mo", "1f", 0.5, 0.5, 0], ["Ni", "1g", 0, 0.5, 0.5], ["Ru", "1d", 0.5, 0, 0.5]]}}, "notes_on_the_results": {"notes": ["The formation energy is relative to bcc W, bcc Mo, ferromagnetic fcc Ni and hcp Ru.", "No lower state came from starting with parallel or opposed spins."]}, "run_times": {"relaxation_and_ground_state": ["The learned potential PET-OMat, first guess at the structure, which DFT may not use (4 atoms): 8 s on 4 vCPUs (AMD EPYC).", "r²SCAN single point, 13 runs: from 5 s (4 atoms, 588 k-points, light settings) to 24 s (8 atoms, 320 k-points, spin-polarised, light settings) on 4 vCPUs, summing to 2.6 min.", "r²SCAN relaxation (4 atoms, 686 k-points, 5 steps): 20 s on 4 vCPUs (Intel Xeon).", "r²SCAN relaxation (4 atoms, 3,718 k-points, 5 steps): 11 s on 16 vCPUs (AMD EPYC).", "r²SCAN single point with band energies (4 atoms, 768 k-points, bands at 559 k-points): 22 s on 4 vCPUs (Intel Xeon).", "r²SCAN single point with density of states (4 atoms, 2,662 k-points): 34 s on 4 vCPUs (Intel Xeon).", "r²SCAN+SOC single point with density of states (4 atoms, 2,662 k-points): 16 s on 16 vCPUs (AMD EPYC).", "Together these used 23 vCPU-minutes."]}}